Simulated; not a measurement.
{"formula": "Nb2Si2O8(SO4)", "space_group": "Cc", "property": "elastic stiffness", "method": {"name": "r²SCAN, from the stresses under strains of about 1% with the atoms relaxed, at 0 K", "program": "dft", "known_error": "In our tests of r²SCAN on semiconductors and insulators without moments, the bulk modulus was typically 6% from the measured one (167 crystals), and the shear modulus 4%, mostly too high (57)."}, "notes": ["The constants are the independent ones, in Voigt's notation, with x along a and y in the plane of a and b.", "The first three moduli are a polycrystal's, as Hill's means of Reuss's and Voigt's bounds, and they give the sound speeds and the Debye temperature. The hydrostatic bulk modulus is a single crystal's, in the limit of zero pressure. The minimum conductivity is Cahill's estimate of what vibrations alone would carry in the same solid fully disordered, at high temperature, and isn't the crystal's.", "An elastically stable crystal can still have unstable vibrations.", "The remaining notes are on the crystal's structure and ground state.", "In a wide-gap oxide of Ti, V, Nb, Ta, Mo or W, the gap in r²SCAN is typically 0 to 15% below the measured edge of absorption, by our tests."], "caution": "Some of these results are doubtful; see the notes after them.", "structure": {"cell": {"a": 15.338, "b": 8.8, "c": 9.1, "beta": 125.23}, "sites": [["Nb", "4a", 0, 0.233, 0], ["Nb", "4a", 0.2248, 0.2521, 0.6648], ["Si", "4a", 0.1117, 0.0326, 0.8315], ["Si", "4a", 0.2487, 0.3897, 0.3346], ["S", "4a", 0.4676, 0.1054, 0.8338], ["O", "4a", 0.0338, 0.1399, 0.8559], ["O", "4a", 0.031, 0.0678, 0.1514], ["O", "4a", 0.0646, 0.3324, 0.4955], ["O", "4a", 0.1374, 0.3239, 0.1627], ["O", "4a", 0.1803, 0.0788, 0.5012], ["O", "4a", 0.1839, 0.1389, 0.7979], ["O", "4a", 0.2534, 0.3614, 0.5148], ["O", "4a", 0.2533, 0.4292, 0.8053], ["O", "4a", 0.3495, 0.3054, 0.3564], ["O", "4a", 0.3775, 0.18, 0.8263], ["O", "4a", 0.4591, 0.0585, 0.3513], ["O", "4a", 0.4604, 0.1354, 0.6701]], "relaxed_in": "r²SCAN", "starting_structure": "a calculated one from the Materials Project"}, "values": {"bulk_modulus_GPa": 74.9, "shear_modulus_GPa": 38.0, "young_modulus_GPa": 97.5, "poisson_ratio": 0.28, "elastically_stable": true, "elastic_constants_GPa": {"C11": 190, "C12": 89.3, "C13": 60.9, "C22": 184, "C23": 58.4, "C33": 57.9, "C44": 43.9, "C55": 46.4, "C66": 52.3, "C15": -3.2, "C25": -14.9, "C35": -10.0, "C46": -11.6}, "density_g_per_cm3": 3.09, "hydrostatic_bulk_modulus_GPa": 55.6, "bulk_modulus_bounds_GPa": [55.6, 94.3], "shear_modulus_bounds_GPa": [32.6, 43.4], "universal_anisotropy_index": 2.3, "bulk_over_shear_modulus": 1.97, "young_moduli_along_x_y_z_GPa": [118, 118, 31.3], "linear_compressibilities_along_x_y_z_per_TPa": [-0.7, 0.24, 18.5], "longitudinal_sound_speed_km_per_s": 6.38, "transverse_sound_speed_km_per_s": 3.51, "mean_sound_speed_km_per_s": 3.91, "debye_temperature_K": 475, "minimum_lattice_thermal_conductivity_W_per_m_K": 1.2}, "ground_state": {"method": "r²SCAN", "program": "dft", "energy_above_hull_meV_per_atom": 0, "magnetic_order": "none"}, "notes_on_the_results": {"notes": ["The crystal is so anisotropic that its polycrystal's bulk modulus, and what follows from that, is only a rough guide."]}, "run_times": {"this_property": ["r²SCAN relaxation in a fixed cell for the elastic constants, 9 runs (34 atoms, 48 k-points): from 38 s (6 steps) to 91 s (7 steps) on 16 vCPUs (AMD EPYC), summing to 9.8 min."]}}